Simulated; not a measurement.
{"formula": "Zn3BeSe4", "space_group": "P-43m", "property": "phonon spectrum", "method": {"name": "harmonic phonons by finite displacements in r²SCAN", "program": "The DFT code for the forces and phonopy 4.13 for the interpolation, with our own scripts for the force constants and sums", "known_error": "In our tests of r²SCAN on insulators without moments, the highest optical frequency at Γ, without any longitudinal shift, was typically 1.3% from the measured one (91 crystals) and the entropy at 298 K 1.2% (62), with nine in ten within about 6 and 4%, but one soft polar mode was 30% too low."}, "notes": ["The force constants are from frozen waves at 6 distinct wavevectors, on a superlattice that is at least 19 Å across.", "The LO–TO splitting is from Born charges and ε∞ found by perturbation theory with r²SCAN.", "The optical frequencies at Γ are without the shift of the longitudinal modes.", "The sums over the modes are given whether or not the crystal survives to each temperature, and leave out anharmonicity and thermal expansion.", "An instability between the calculated wavevectors could be missed, as could a weak one to a uniform strain.", "The Debye temperature is that of a Debye spectrum with the same mean frequency, and can lie far from the usual one, which rests on the sound waves.", "The dispersion's lines are in the reciprocal axes of the conventional cell, and run from Γ up to the wave that doubles the primitive cell. A point with * is interpolated, which is least sure for the lowest branches, and can make a real mode imaginary. At ζ = 0 the longitudinal modes have their shift for that direction.", "The remaining notes are on the crystal's structure and ground state.", "The gap in r²SCAN is typically 20 to 30% too narrow, by our tests."], "values": {"has_imaginary_modes": false, "highest_frequency_cm-1": 469, "optical_frequencies_at_gamma_cm-1": [75, 75, 75, 98, 98, 98, 196, 204, 204, 206, 206, 206, 209, 209, 209, 221, 221, 221, 446, 446, 446], "highest_longitudinal_frequency_at_gamma_cm-1": 469, "frequencies_at_zone_boundary_cm-1": {"R": [60, 60, 60, 61, 61, 73, 73, 73, 174, 189, 189, 189, 207, 207, 214, 215, 215, 215, 223, 223, 223, 453, 453, 453], "X": [65, 65, 73, 73, 90, 105, 114, 114, 119, 143, 184, 185, 193, 193, 211, 211, 220, 220, 224, 236, 247, 428, 428, 469], "M": [67, 69, 74, 74, 94, 102, 102, 113, 141, 160, 160, 170, 202, 206, 215, 215, 216, 220, 227, 235, 235, 434, 434, 454]}, "dispersion_cm-1": {"(ζ, 0, 0)": {"ζ = 0": [0, 0, 0, 75, 75, 75, 98, 98, 99, 196, 204, 204, 206, 206, 207, 209, 209, 221, 221, 221, 239, 446, 446, 469], "ζ = 1/8*": [22, 22, 32, 76, 76, 78, 100, 100, 101, 191, 196, 200, 205, 205, 210, 210, 214, 221, 221, 225, 240, 444, 444, 468], "ζ = 1/4*": [41, 41, 64, 78, 78, 83, 105, 105, 107, 176, 190, 193, 200, 200, 211, 211, 219, 221, 221, 231, 243, 438, 438, 467], "ζ = 3/8*": [57, 57, 76, 76, 88, 92, 111, 111, 113, 157, 186, 187, 196, 196, 211, 211, 221, 221, 223, 235, 246, 431, 431, 468], "ζ = 1/2": [65, 65, 73, 73, 90, 105, 114, 114, 119, 143, 184, 185, 193, 193, 211, 211, 220, 220, 224, 236, 247, 428, 428, 469]}, "(ζ, ζ, 0)": {"ζ = 0": [0, 0, 0, 75, 75, 75, 98, 98, 99, 196, 204, 204, 206, 206, 207, 209, 209, 221, 221, 221, 239, 446, 446, 469], "ζ = 1/8*": [23, 33, 49, 76, 78, 80, 98, 101, 106, 188, 190, 196, 204, 208, 208, 212, 214, 221, 224, 226, 240, 442, 444, 465], "ζ = 1/4": [42, 59, 78, 82, 86, 92, 98, 105, 120, 170, 173, 187, 200, 206, 208, 214, 215, 220, 229, 232, 240, 434, 439, 461], "ζ = 3/8*": [58, 75, 77, 79, 87, 100, 103, 113, 132, 161, 162, 176, 202, 204, 210, 215, 217, 218, 232, 233, 237, 431, 435, 457], "ζ = 1/2": [67, 69, 74, 74, 94, 102, 102, 113, 141, 160, 160, 170, 202, 206, 215, 215, 216, 220, 227, 235, 235, 434, 434, 454]}, "(ζ, ζ, ζ)": {"ζ = 0": [0, 0, 0, 75, 75, 75, 98, 98, 99, 196, 204, 204, 206, 206, 207, 209, 209, 221, 221, 221, 239, 446, 446, 469], "ζ = 1/8*": [30, 30, 64, 74, 81, 81, 100, 100, 110, 185, 188, 188, 207, 208, 208, 213, 213, 220, 227, 227, 240, 442, 442, 463], "ζ = 1/4*": [51, 51, 72, 82, 82, 100, 100, 108, 131, 167, 174, 174, 208, 208, 210, 214, 214, 217, 230, 230, 237, 439, 439, 455], "ζ = 3/8*": [60, 60, 65, 73, 73, 81, 81, 92, 160, 178, 180, 180, 208, 208, 214, 215, 216, 216, 226, 226, 229, 446, 446, 452], "ζ = 1/2": [60, 60, 60, 61, 61, 73, 73, 73, 174, 189, 189, 189, 207, 207, 214, 215, 215, 215, 223, 223, 223, 453, 453, 453]}}, "density_of_states": {"bin_width_cm-1": 25, "percent_of_modes": [0, 2, 10, 15, 8, 2, 6, 8, 25, 12, 0, 0, 0, 0, 0, 0, 0, 8, 4]}, "mean_frequency_cm-1": 192, "mean_frequency_by_element_cm-1": {"Zn": 150, "Be": 426, "Se": 164}, "debye_temperature_of_the_mean_frequency_K": 367, "widest_gap_cm-1": 181, "branch_groups": [{"branches": 21, "range_cm-1": [0, 247], "kinetic_energy_percent": {"Se": 56, "Zn": 43}}, {"branches": 3, "range_cm-1": [428, 469], "kinetic_energy_percent": {"Be": 94}}], "zero_point_energy_meV_per_atom": 35.6, "vibrational_free_energy_meV_per_atom": {"50 K": 35, "100 K": 31, "200 K": 13, "298 K": -16, "600 K": -146, "1000 K": -377}, "vibrational_entropy_J_per_K_mol_atoms": {"50 K": 3.6, "100 K": 11.1, "200 K": 23.6, "298 K": 32.3, "600 K": 49.0, "1000 K": 61.5}, "isochoric_heat_capacity_J_per_K_mol_atoms": {"50 K": 7.0, "100 K": 14.7, "200 K": 20.8, "298 K": 22.8, "600 K": 24.4, "1000 K": 24.7}, "isochoric_specific_heat_at_298_K_J_per_g_K": 0.351, "mean_on_site_force_constant_N_per_m": {"Zn": 105, "Be": 99, "Se": 147}, "rms_displacement_along_one_axis_at_298_K_Å": {"Zn": 0.105, "Be": 0.104, "Se": 0.089}, "rms_displacement_along_one_axis_at_0_K_Å": {"Zn": 0.047, "Be": 0.071, "Se": 0.041}}, "structure": {"cell": {"a": 5.54}, "sites": [["Zn", "3c", 0, 0.5, 0.5], ["Be", "1a", 0, 0, 0], ["Se", "4e", 0.2367, 0.2367, 0.2367]], "relaxed_in": "r²SCAN", "starting_structure": "a calculated one, made by putting other elements into a structure from the Materials Project or the Crystallography Open Database and relaxing it with the learned potential PET-OMat"}, "ground_state": {"method": "r²SCAN", "program": "dft", "energy_above_hull_meV_per_atom": 17, "magnetic_order": "none"}, "notes_on_the_results": {"notes": ["The zone's boundary is listed only where a wave doubles the cell. The softest mode there has 52% of its kinetic energy on Zn and 48% on Se. Zn moves furthest."]}, "run_times": {"this_property": ["r²SCAN single point, 5 runs (8 atoms, 128 k-points): 11 to 23 s each on 4 vCPUs (AMD EPYC), summing to 1.7 min.", "r²SCAN single point, 24 runs: from 13 s (16 atoms, 64 k-points) to 39 s (32 atoms, 32 k-points) on 16 vCPUs (AMD EPYC), summing to 10 min.", "r²SCAN DFPT permittivity and Born charges with their ground state (8 atoms, 5×5×5 k-mesh, further k-points of its own for the field's response): 31 s on 4 vCPUs (AMD EPYC).", "phonopy, phonon spectrum and thermal properties from given force constants (8 atoms): 2 s on 4 vCPUs (AMD EPYC).", "phonopy, phonon density of states from given force constants (8 atoms): 2 s on 4 vCPUs (AMD EPYC).", "phonopy, phonon dispersion from given force constants (8 atoms): 2 s on 4 vCPUs (AMD EPYC).", "Together these used 2.9 vCPU-hours."]}}